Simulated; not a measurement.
{"formula": "YRh", "space_group": "Pm-3m", "property": "relaxed structure and ground state", "method": {"name": "r²SCAN", "program": "dft", "in_general": "The crystal is relaxed with density functional theory in a plane-wave PAW code, using r²SCAN, a meta-GGA functional, with spin. DFT starts from a learned potential's guess (PET-MAD or PET-OMat) where that lies near the starting structure, and from the starting structure too where the guess goes far. A few collinear magnetic orders are tried wherever a moment survives, and the relaxation keeps the starting symmetry unless such an order lowers it. All this is at 0 K, for perfectly ordered crystals, without zero-point energy, spin–orbit coupling, a Hubbard U or long-range dispersion forces."}, "values": {"volume_Å3_per_atom": 19.93, "density_g_per_cm3": 7.99, "formation_energy_eV_per_atom": -0.874, "cohesive_energy_eV_per_atom": 5.65, "band_gap_eV": 0.0, "magnetic_order": "none"}, "structure": {"cell": {"a": 3.416}, "sites": [["Y", "1a", 0, 0, 0], ["Rh", "1b", 0.5, 0.5, 0.5]], "relaxed_in": "r²SCAN", "starting_structure": "a measured one from the Crystallography Open Database", "before_relaxation": {"space_group": "Pm-3m", "cell": {"a": 3.407}, "sites": [["Y", "1a", 0, 0, 0], ["Rh", "1b", 0.5, 0.5, 0.5]]}}, "measured": ["Measured at an unlisted temperature: a = 3.407 Å (Dwight et al., Acta Crystallographica 18, 835, 1965; COD 2310893). The relaxed volume is 0.8% larger."], "notes_on_the_results": {"notes": ["Relaxed YRh: space group Pm-3m, 2 atoms in the primitive cell, 19.93 Å³ per atom, 7.99 g/cm³", "Neighbours: Y has 8 Rh at 2.96 Å and 6 Y at 3.42 Å. Rh has 8 Y at 2.96 Å and 6 Rh at 3.42 Å.", "Formation energy: −0.874 eV per atom, from hcp Y (space group P6_3/mmc, ferromagnetic in r²SCAN, unlike the real metal; the moments lower it by about 40 meV per atom) and fcc Rh (space group Fm-3m).", "Cohesive energy: 5.65 eV per atom, from free atoms. The elements' own are Y 4.12, Rh 5.44. The calculated values leave out spin–orbit coupling.", "Magnetism: no moments. No lower state came from starting with parallel spins. The first, coarse run had moments, which died in the relaxation.", "Band gap (r²SCAN): none, so it is a metal. The density of states at the Fermi level, averaged over about 0.1 eV, is 0.44 per eV per atom."]}, "run_times": {"this_calculation": ["r²SCAN single point, 4 runs (2 atoms): from 4 s (1,372 k-points, spin-polarised, light settings) to 6 s (1,372 k-points, light settings) on 4 vCPUs, summing to 20 s.", "r²SCAN relaxation, 3 runs (2 atoms, 4 steps): from 7 s to 12 s (both of those: 2,916 k-points, spin-polarised) on 4 vCPUs, summing to 27 s.", "r²SCAN single point with band energies (2 atoms, 1,024 k-points, bands at 190 k-points): 3 s on 4 vCPUs (AMD EPYC 9R45).", "Together these used 3.3 vCPU-minutes."]}}